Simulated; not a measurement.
{"formula": "LiRhF5", "space_group": "C2/c", "property": "band gap", "method": {"name": "HSE06, without phonons or spin–orbit coupling", "program": "dft", "known_error": "In our one test on a magnet of a 4d or 5d metal HSE06's gap was about 2 eV wider than the measured one, and in 44 magnetic insulators of 3d metals it missed by 0.7 eV on average."}, "notes": ["Whether the gap is direct is judged in the zone of the magnetic cell, which is twice as large as the crystal's primitive cell and folds its bands.", "An atomic sphere holds only a third to three quarters of a 4d or 5d ion's spin.", "The remaining notes are on the crystal's structure and ground state.", "r²SCAN can choose the wrong magnetic order, or give one to a crystal that really has none."], "caution": "The crystal's structure or ground state is in some doubt; see the notes after the results.", "structure": {"cell": {"a": 8.286, "b": 6.382, "c": 7.401, "beta": 116.57}, "sites": [["Li", "4e", 0, 0.4813, 0.25], ["Rh", "4a", 0, 0, 0], ["F", "4e", 0, 0.8913, 0.25], ["F", "8f", 0.0362, 0.2851, 0.4589], ["F", "8f", 0.2493, 0.4544, 0.8597]], "relaxed_in": "r²SCAN", "starting_structure": "a calculated one from the Alexandria database"}, "values": {"band_gap_eV": 2.46, "gap_type": "direct", "least_direct_gap_eV": 2.46, "sizes_of_the_largest_moments_within_atomic_spheres_μB": {"Rh": 0.59}}, "ground_state": {"method": "r²SCAN", "program": "dft", "energy_above_hull_meV_per_atom": 18, "band_gap_eV": 0.66, "magnetic_order": "antiferromagnetic"}, "notes_on_the_results": {"notes": ["The remaining notes are on the crystal's structure and ground state.", "The crystal's relaxation moved far from the starting structure.", "The ground state leaves out spin–orbit coupling, which is strong on Rh, and can change or remove the moments, and with them the order and any gap."]}, "run_times": {"this_property": ["HSE06 single point with band energies (28 atoms, 24 k-points, bands at 6 k-points, spin-polarised): 1.8 min on 16 vCPUs (Intel Xeon)."]}}